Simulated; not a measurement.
{"material": "amorphous Hf₅₂Al₄₈ oxynitride with 50% N", "nominal_atomic_percent": {"Al": 19.93, "Hf": 21.59, "N": 29.24, "O": 29.24}, "how_its_cells_were_made": "The learned potential PET-MAD-S 1.6 cooled 6 melts of about 100 atoms (starting temperature 4000 to 4400 K) at 89 to 97 K/ps, with its pressure corrected to DFT's, to 45% of their starting temperature, and then to 300 K in a few ps. VASP, in r²SCAN+rVV10 without spin, then relaxed each glass's atoms and volume at 0 K. Springs kept the hot anions from pairing. So fast a quench leaves more disorder than a real glass has, and the composition may really crystallise or unmix.", "cells": 6, "density": {"method": "The volume that VASP's r²SCAN+rVV10 gave after the learned potential's quench.", "known_error": "It was 4% from the measured density (root mean square) in 45 oxide glasses and dense films.", "g_per_cm3": 7.28}, "thermal_conductivity": {"method": "Calculated by the harmonic theory of Allen and Feldman, in r²SCAN+rVV10 without spin, by our plane-wave PAW DFT code. That relaxed each cell's atoms again at its volume, to 0.003 eV/Å, and found its force constants by perturbation theory, at 500 eV and Γ. They were interpolated to 4×4×4 wavevectors, with the long-ranged forces of the Born charges. A mode's diffusivity sums its couplings to the others by the heat flux, and we gave that sum's delta function a Gaussian's standard deviation of 1.3 to 1.4 meV, which is four spacings of the lower half of the modes. The modes have Bose–Einstein statistics, and the structure is frozen at every temperature. Anharmonicity, the long free paths of sound waves, any electrons' heat and a film's interfaces are left out.", "known_error": "It usually reads low, and it failed its check on films. For about 55 bulk oxide glasses at room temperature, it gave a median 0.8 of the measured value, and 0.65 to 1.1 for eight in ten. About a quarter of those were measured as diffusivities, which we multiplied by our own heat capacities. For 19 oxide and nitride films the median was 0.8 too, but that range was 0.5 to 1.6, and it predicted the changes between one laboratory's films no better than assuming none. In–Zn and In–Ga–Zn oxides read 0.45 to 0.75, and no oxide of Hf or Zr could be checked. Other temperatures are nearly unchecked, and the cold values can be much lower still, as Si₃N₄'s was at 100 K.", "numerical_tests": "In tests on three to fourteen oxide cells each, other k-points, a higher cutoff or HSE06 moved the value at 300 K by under 2%. Twice the atoms moved Al₂O₃'s by 2%, and SiO₂'s by −1 ± 8%. VASP's force constants, with our own sum, agreed within 3% in two cells.", "at_300_k_w_per_m_k": 0.785, "its_standard_error_over_the_cells": 0.02, "by_cell_at_300_k_w_per_m_k": {"1": 0.824, "2": 0.814, "3": 0.817, "4": 0.747, "5": 0.747, "6": 0.762}, "thermal_diffusivity_at_300_k_mm2_per_s": 0.325, "by_temperature_w_per_m_k": {"100 K": 0.339, "150 K": 0.491, "200 K": 0.616, "250 K": 0.713, "300 K": 0.785, "400 K": 0.88, "500 K": 0.935, "600 K": 0.968}}, "minimum_thermal_conductivity": {"method": "Cahill and Pohl's formula, for comparison, with the speeds of sound from Voigt's averages of VASP's r²SCAN+rVV10 elastic constants. For those a learned potential proposed how the ions follow a strain.", "known_error": "For about 75 oxides and nitrides, the value at 300 K was a median 1.0 times the measured one, and 0.7 to 1.6 for eight in ten. Such cells' Young's moduli average about a fifth under the measured ones, so the speeds are probably a tenth low.", "longitudinal_and_transverse_speeds_km_per_s": [5.54, 2.95], "at_300_k_w_per_m_k": 1.1, "at_high_temperature_w_per_m_k": 1.2}, "thermodynamics": {"method": "Our harmonic sums over the same r²SCAN+rVV10 modes of our DFT code, at constant volume.", "known_error": "They weren't checked against measurements. They leave out anharmonicity, expansion, the glass transition and the configurational entropy.", "heat_capacity_j_per_g_k": {"100 K": 0.124, "150 K": 0.192, "200 K": 0.25, "250 K": 0.296, "300 K": 0.332, "400 K": 0.38, "500 K": 0.408, "600 K": 0.426}, "vibrational_entropy_at_300_k_j_per_k_and_mole_of_atoms": 17.3, "zero_point_energy_mev_per_atom": 78.7}, "vibrations": {"method": "Our sums over the same harmonic r²SCAN+rVV10 modes and Allen–Feldman diffusivities of our DFT code, with the cells pooled. A participation ratio is 1 where all atoms share a mode's energy equally.", "known_error": "They weren't checked against measurements. In four cells of various glasses, VASP's wavenumbers agreed within about 5 cm⁻¹ (root mean square). So small a cell describes the lowest band poorly, and overstates a localised mode's participation ratio.", "columns": ["per cent of the modes", "their mean diffusivity in mm²/s", "per cent of the conductivity at 300 K", "their mean participation ratio at Γ", "per cent of the infrared intensity at Γ, by the Born charges of every cell"], "by_wavenumber_per_cm": {"0 to 100": [7.8, 0.537, 18.2, 0.17, 0.8], "100 to 200": [15.7, 0.316, 20.9, 0.23, 3.7], "200 to 300": [12.3, 0.297, 14.2, 0.36, 8.7], "300 to 400": [13.1, 0.327, 15.0, 0.36, 14.3], "400 to 500": [13.0, 0.316, 12.4, 0.35, 17.8], "500 to 600": [12.1, 0.283, 8.7, 0.32, 22.0], "600 to 700": [9.7, 0.266, 5.4, 0.28, 15.5], "700 to 800": [9.2, 0.246, 3.7, 0.23, 10.8], "800 to 900": [5.9, 0.196, 1.5, 0.14, 5.1], "900 to 1000": [1.2, 0.073, 0.1, 0.04, 1.4], "1000 to 1100": [0.1, 0.005, 0.0, 0.02, 0.1]}}, "dielectric_response": {"method": "Perturbation theory in r²SCAN+rVV10 by our DFT code, on a shifted 2×2×2 mesh, with the ions' part from the harmonic modes at Γ. One soft mode can dominate that part in a cell, so these are medians over every cell.", "known_error": "These weren't themselves checked against measurements. In 356 oxide cells both constants were a median 2% above those of a method in VASP, whose static constant erred by about 25% against measured oxides. That one was 1.6 to 1.8 times too high for five of nine films with much La or Zr, and only 0.4 to 0.6 of the four highest measured constants, those of Nb₂O₅, SrTa₂O₆, LaLuO₃ and a bismuth borate.", "electronic_dielectric_constant": 4.94, "static_dielectric_constant": 19.0, "mean_born_charges_e": {"Al": 2.83, "Hf": 4.67, "N": -2.91, "O": -2.43}}, "run_times": ["r²SCAN+rVV10 relaxation, perturbation theory with a field and Allen–Feldman sums in our DFT code, 6 runs (99 to 101 atoms): 649 to 971 s each on 16 vCPUs (AMD EPYC, Intel Xeon)."]}